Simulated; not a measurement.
{"material": "amorphous SiO₂/largely crystalline HfO₂ with an oxide layer of 75% La and 25% Rb", "family": "dipole layers between amorphous silica and largely crystalline hafnia", "design": {"dopant": "Rb", "codopant": "La", "share": 75}, "added_cations_1e14_per_cm2": {"La": 5.44, "Rb": 1.81}, "method": "Learned potentials made this structure. NEP89 quenched the two films, and PET-MAD relaxed them, and then, with every mass set to 25 u, melted the middle of the stack at 5000 K, held it at 3200 K for 4.5 ps, cooled it to 1400 K in 9 ps and then to 100 K, and relaxed it. r²SCAN at 500 eV (PAW, Γ point, dipole correction) then relaxed it for up to 12 steps, towards 0.12 eV/Å. Atoms tagged 0 stayed where the potentials put them, and those tagged 2 moved as one body. The undoped stacks' and crystalline oxides' values were calculated beforehand in the DFT code, with the same PAW files. A threshold shift is the vacuum step of a blank, which is the same stack with a layer of HfO₂, less this stack's.", "check_against_measurements": "This method missed its check: for six elements, differences between mean shifts were 0.32 V off, where 0.25 was allowed and predicting no change gives 0.44. That supports a large change's direction, and not its size. The other quantities are unchecked. No measured shift was compared for Rb.", "limits": "There is no silicon channel, gate metal or fixed charge, and the layer was put at the interface by hand. The potentials have no explicit long-range electrostatics. PET-MAD's energies favour large dipoles more than r²SCAN's do, so it probably exaggerates differences between layers. The slab's free faces can set its gap. The melt's height is fixed by an assumed volume for each oxide, which the added thickness mostly repeats.", "note": "This is one small glass. Its step scatters from glass to glass by 0.6 to 1.2 V, depending on the layer, so only the mean of many is a prediction. A state's shares are as the DFT code divides it among the atoms, and another division would give other shares.", "zero_of_the_shifts": "The blank only adds HfO₂ to HfO₂, which should shift nothing, yet its vacuum step lies 0.26 ± 0.05 V from that of the stack with no layer, for an unknown cause. So the zero of these shifts is unsure by about that much, and those from the blank were mostly more negative than the measured ones.", "threshold_shift_of_all_cells_V": {"mean": -1.153, "standard_error": 0.085, "cells": 126, "mean_from_the_stack_with_no_layer": -0.885}, "r2SCAN": {"vacuum_step_hafnia_less_silica_eV": -1.992, "slab_gap_eV": 3.221, "highest_filled_state_shares": {"O": 0.88, "Si": 0.0, "Hf": 0.01, "La": 0.11, "Rb": 0.0}, "lowest_empty_state_shares": {"O": 0.4, "Si": 0.0, "Hf": 0.59, "La": 0.0, "Rb": 0.0}, "threshold_shift_V": 1.076, "largest_force_left_eV_per_angstrom": 0.093, "dopants": {"La": {"effective_coordination_number": 4.61, "oxygen_bond_angstrom": 2.364, "share_of_its_oxygens_on_Si": 0.59, "share_of_its_oxygens_on_Hf": 0.48}, "Rb": {"effective_coordination_number": 6.84, "oxygen_bond_angstrom": 3.005, "share_of_its_oxygens_on_Si": 0.86, "share_of_its_oxygens_on_Hf": 0.21}}, "Si_O_Si_bridges": 40, "oxygens_on_one_Si": 16, "O_O_bonds": 0}, "structure_from_the_learned_potentials": {"cell_angstrom": [10.5, 10.5, 30.0], "elements": "O O O O O O O O O O Si O O Si O Si O Si Si Si O O Si O Si Si O O O O O O O O O Si Si Si Si O O O O Si Si Si Si O O O O O O Si O Si Si Si O Si Si O O O Si O O O O O O O O O Hf O O Hf O O O O Hf Hf O Hf Hf O O O O O O O Hf Hf Hf O O O Hf O O O O Hf O O O O O Hf Hf O O O O Hf O O O Hf Hf O O Hf Hf O O O Hf O Hf O O Hf Hf O Hf O Hf O O O La La O Rb O La O O Rb La La O O La O O O O", "tags": "111111010110011001101100110001111110100000001100101011010100010101000000212212122222111121121111122112211112221212222211212122112222211111212211111111111111111111", "positions_angstrom": [[0.548, 2.614, 12.058], [3.541, 9.75, 11.621], [9.481, 9.778, 11.281], [1.278, 0.151, 10.538], [9.69, 4.354, 11.096], [6.52, 5.142, 16.88], [4.453, 9.65, 7.145], [10.07, 10.178, 14.827], [8.537, 1.467, 6.697], [8.823, 6.812, 11.324], [2.882, 5.82, 11.877], [7.376, 3.233, 5.384], [0.946, 4.693, 7.386], [2.315, 0.275, 11.76], [5.889, 0.145, 10.996], [6.876, 3.673, 9.307], [5.668, 2.308, 6.909], [5.131, 9.496, 11.834], [1.705, 2.948, 10.921], [7.638, 4.477, 6.425], [7.366, 4.816, 10.323], [6.972, 2.129, 9.795], [7.037, 1.801, 6.169], [3.736, 7.984, 9.204], [1.118, 0.182, 14.805], [10.28, 10.222, 9.984], [4.227, 7.091, 6.798], [0.634, 2.072, 6.977], [2.06, 8.692, 7.279], [1.368, 1.757, 15.125], [3.603, 5.46, 13.269], [4.093, 5.976, 10.787], [5.424, 9.566, 13.42], [10.231, 4.845, 13.598], [8.991, 4.679, 16.078], [10.15, 5.696, 7.409], [10.242, 5.301, 15.196], [1.544, 3.213, 7.715], [5.978, 0.838, 9.556], [6.539, 0.26, 5.792], [0.088, 8.867, 9.111], [5.784, 6.479, 8.774], [7.687, 3.846, 7.923], [4.573, 2.698, 8.035], [7.837, 4.291, 17.218], [4.856, 7.118, 9.977], [0.469, 8.68, 7.529], [9.09, 5.178, 6.284], [5.54, 8.074, 11.126], [5.279, 3.87, 8.949], [1.684, 10.406, 13.243], [10.352, 9.984, 6.753], [2.812, 1.846, 11.55], [5.777, 9.75, 15.04], [9.738, 0.863, 8.884], [9.837, 3.631, 12.536], [5.798, 6.813, 7.167], [8.861, 5.539, 10.378], [4.536, 1.378, 8.991], [9.944, 0.983, 7.283], [3.575, 8.362, 7.615], [2.239, 4.386, 11.381], [6.461, 5.6, 6.338], [1.765, 9.681, 15.946], [6.073, 9.755, 7.008], [8.672, 2.831, 13.255], [9.519, 5.755, 8.903], [6.605, 8.215, 6.856], [3.15, 3.108, 7.374], [6.627, 10.364, 8.424], [1.504, 2.949, 9.303], [10.481, 7.232, 7.012], [4.771, 1.376, 22.799], [4.696, 5.918, 19.06], [1.268, 8.097, 24.188], [1.266, 9.351, 22.605], [3.379, 0.094, 21.01], [6.517, 5.512, 23.088], [4.724, 10.246, 18.907], [1.271, 6.625, 22.801], [6.517, 4.138, 24.558], [8.264, 9.353, 22.606], [10.018, 5.514, 23.088], [4.77, 2.845, 24.19], [9.453, 8.058, 20.608], [3.108, 10.038, 17.472], [8.394, 6.425, 20.067], [10.115, 10.435, 20.955], [8.268, 6.628, 22.798], [2.796, 1.475, 17.73], [1.186, 9.984, 18.838], [1.271, 4.099, 22.608], [2.926, 8.007, 20.489], [8.281, 1.38, 19.829], [2.732, 6.499, 19.051], [0.913, 8.798, 20.462], [4.713, 9.005, 20.55], [3.02, 1.698, 24.616], [3.018, 4.138, 24.567], [6.897, 0.372, 15.31], [8.118, 9.732, 20.356], [10.013, 1.699, 24.616], [3.02, 6.949, 24.616], [6.308, 2.793, 20.932], [1.861, 4.476, 18.674], [10.158, 1.012, 19.016], [5.068, 2.69, 14.3], [6.518, 9.389, 24.564], [8.268, 1.381, 22.79], [4.768, 6.627, 22.797], [10.414, 2.055, 17.387], [10.016, 0.263, 23.089], [4.782, 1.476, 20.24], [6.517, 6.946, 24.615], [10.018, 6.949, 24.614], [4.774, 9.352, 22.603], [4.765, 4.1, 22.607], [3.018, 0.263, 23.088], [6.677, 8.177, 20.05], [8.425, 6.999, 18.169], [1.267, 1.376, 22.805], [1.568, 3.76, 20.562], [4.77, 8.097, 24.188], [8.234, 4.39, 18.858], [3.018, 9.39, 24.557], [8.268, 2.847, 24.184], [8.259, 3.257, 20.577], [6.728, 5.399, 20.911], [8.268, 4.105, 22.602], [6.523, 1.696, 24.613], [8.267, 8.097, 24.189], [10.016, 4.14, 24.56], [6.52, 0.26, 23.088], [3.254, 2.772, 20.761], [3.401, 3.618, 16.177], [1.728, 3.102, 17.03], [4.922, 4.394, 20.358], [6.268, 0.062, 20.993], [1.268, 2.848, 24.193], [1.057, 4.64, 15.818], [3.019, 5.51, 23.093], [10.013, 9.39, 24.561], [10.423, 2.65, 20.272], [1.777, 6.984, 12.02], [10.124, 8.304, 17.142], [8.8, 1.667, 15.254], [0.876, 7.327, 18.975], [3.121, 7.421, 14.914], [6.109, 8.266, 15.57], [6.079, 7.254, 17.585], [10.235, 6.925, 15.166], [7.545, 2.728, 16.92], [6.485, 4.998, 13.248], [5.231, 2.267, 16.493], [3.063, 3.284, 13.897], [2.962, 5.356, 20.928], [4.957, 2.994, 18.891], [10.265, 8.012, 12.538], [8.938, 9.876, 18.48], [4.46, 10.279, 15.94], [3.432, 7.931, 17.753], [9.804, 5.224, 20.928]]}, "structure_after_r2SCAN": {"cell_angstrom": [10.5, 10.5, 30.0], "elements": "O O O O O O O O O O Si O O Si O Si O Si Si Si O O Si O Si Si O O O O O O O O O Si Si Si Si O O O O Si Si Si Si O O O O O O Si O Si Si Si O Si Si O O O Si O O O O O O O O O Hf O O Hf O O O O Hf Hf O Hf Hf O O O O O O O Hf Hf Hf O O O Hf O O O O Hf O O O O O Hf Hf O O O O Hf O O O Hf Hf O O Hf Hf O O O Hf O Hf O O Hf Hf O Hf O Hf O O O La La O Rb O La O O Rb La La O O La O O O O", "tags": "111111010110011001101100110001111110100000001100101011010100010101000000212212122222111121121111122112211112221212222211212122112222211111212211111111111111111111", "positions_angstrom": [[0.545, 2.42, 11.916], [3.62, 9.686, 11.399], [9.553, 9.831, 11.296], [1.343, 0.134, 10.391], [9.741, 4.23, 10.932], [6.738, 4.93, 16.552], [4.453, 9.65, 7.145], [10.266, 10.004, 14.658], [8.537, 1.467, 6.697], [8.881, 6.691, 11.39], [2.916, 5.729, 11.818], [7.376, 3.233, 5.384], [0.946, 4.693, 7.386], [2.4, 0.193, 11.586], [5.975, 0.084, 10.963], [6.876, 3.673, 9.307], [5.668, 2.308, 6.909], [5.18, 9.412, 11.71], [1.736, 2.858, 10.886], [7.638, 4.477, 6.425], [7.374, 4.806, 10.33], [6.965, 2.129, 9.795], [7.037, 1.801, 6.169], [3.736, 7.984, 9.204], [1.303, 0.056, 14.601], [10.301, 10.235, 9.96], [4.227, 7.091, 6.798], [0.634, 2.072, 6.977], [2.06, 8.692, 7.279], [1.562, 1.632, 14.867], [3.767, 5.392, 13.143], [4.016, 5.877, 10.631], [5.421, 9.473, 13.289], [10.413, 4.632, 13.405], [9.222, 4.511, 15.822], [10.15, 5.696, 7.409], [10.454, 5.156, 14.95], [1.544, 3.213, 7.715], [5.978, 0.838, 9.556], [6.539, 0.26, 5.792], [0.088, 8.867, 9.111], [5.784, 6.479, 8.774], [7.687, 3.846, 7.923], [4.573, 2.698, 8.035], [8.065, 4.107, 16.92], [4.822, 7.058, 9.942], [0.469, 8.68, 7.529], [9.09, 5.178, 6.284], [5.563, 7.953, 11.093], [5.279, 3.87, 8.949], [1.809, 10.234, 13.05], [10.352, 9.984, 6.753], [2.885, 1.772, 11.459], [5.938, 9.606, 14.845], [9.738, 0.863, 8.884], [9.88, 3.492, 12.354], [5.798, 6.813, 7.167], [8.888, 5.478, 10.367], [4.536, 1.378, 8.991], [9.944, 0.983, 7.283], [3.575, 8.362, 7.615], [2.239, 4.277, 11.427], [6.461, 5.6, 6.338], [1.98, 9.57, 15.721], [6.073, 9.755, 7.008], [8.665, 2.764, 13.053], [9.519, 5.755, 8.903], [6.605, 8.215, 6.856], [3.15, 3.108, 7.374], [6.627, 10.364, 8.424], [1.504, 2.949, 9.303], [10.481, 7.232, 7.012], [5.025, 1.215, 22.446], [4.922, 5.743, 18.73], [1.523, 7.936, 23.836], [1.52, 9.19, 22.252], [3.618, -0.069, 20.676], [6.772, 5.352, 22.735], [4.973, 10.113, 18.6], [1.525, 6.465, 22.448], [6.771, 3.977, 24.205], [8.519, 9.192, 22.253], [10.272, 5.353, 22.735], [5.024, 2.684, 23.837], [9.685, 7.903, 20.25], [3.295, 9.914, 17.269], [8.647, 6.248, 19.724], [10.358, 10.264, 20.618], [8.522, 6.468, 22.445], [2.947, 1.341, 17.543], [1.414, 9.8, 18.524], [1.526, 3.939, 22.256], [3.174, 7.847, 20.172], [8.529, 1.214, 19.497], [2.967, 6.342, 18.728], [1.153, 8.617, 20.144], [4.966, 8.836, 20.203], [3.274, 1.537, 24.263], [3.272, 3.978, 24.214], [7.097, 0.184, 15.074], [8.355, 9.573, 19.991], [10.268, 1.538, 24.263], [3.274, 6.788, 24.263], [6.566, 2.637, 20.606], [2.092, 4.331, 18.366], [10.412, 0.854, 18.687], [5.383, 2.596, 14.069], [6.772, 9.228, 24.211], [8.523, 1.22, 22.437], [5.023, 6.467, 22.444], [10.607, 1.917, 17.079], [10.27, 0.102, 22.736], [5.025, 1.317, 19.926], [6.771, 6.786, 24.262], [10.272, 6.788, 24.261], [5.029, 9.191, 22.25], [5.02, 3.94, 22.254], [3.272, 0.102, 22.735], [6.904, 8.027, 19.692], [8.65, 6.831, 17.835], [1.522, 1.215, 22.452], [1.818, 3.595, 20.222], [5.024, 7.936, 23.835], [8.462, 4.232, 18.549], [3.273, 9.229, 24.204], [8.522, 2.686, 23.832], [8.505, 3.073, 20.244], [6.965, 5.257, 20.579], [8.523, 3.944, 22.25], [6.777, 1.535, 24.26], [8.522, 7.937, 23.836], [10.271, 3.98, 24.207], [6.775, 0.1, 22.735], [3.513, 2.631, 20.446], [3.625, 3.433, 15.937], [1.922, 2.969, 16.732], [5.165, 4.232, 20.026], [6.517, -0.098, 20.654], [1.522, 2.688, 23.84], [1.294, 4.581, 15.603], [3.273, 5.35, 22.74], [10.268, 9.229, 24.208], [10.682, 2.476, 19.95], [1.848, 6.911, 12.004], [10.358, 8.164, 16.836], [8.955, 1.509, 14.937], [1.111, 7.143, 18.674], [3.361, 7.504, 14.554], [6.299, 8.098, 15.279], [6.294, 7.037, 17.26], [10.368, 6.782, 14.888], [7.78, 2.542, 16.658], [6.704, 5.067, 13.29], [5.474, 2.099, 16.239], [3.379, 3.176, 13.661], [3.2, 5.204, 20.597], [5.211, 2.834, 18.582], [10.34, 7.996, 12.477], [9.17, 9.74, 18.127], [4.664, 10.153, 15.758], [3.675, 7.799, 17.475], [10.075, 5.073, 20.591]]}, "run_times": ["melt and quench of 2 cells with the learned potential PET-MAD, 64 runs (162 atoms): 1,971 to 5,144 s each on 4 vCPUs (AMD EPYC, Intel Xeon).", "r²SCAN relaxation, 126 runs (162 atoms): 99 to 1,410 s each on 16 vCPUs (AMD EPYC, Intel Xeon).", "HSE06 single point, 4 runs (162 atoms): 381 to 1,614 s each on 16 vCPUs (AMD EPYC, Intel Xeon)."]}